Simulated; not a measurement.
{"series": "Capture at the levels of Au_Si–In_Si in silicon", "what_changes": "the charge", "about": "These values are gathered from the members' own records, and the series may have further members that aren't given here. A pair of members is compared in the methods that have both. The methods disagree on it if two put it in opposite orders, each by more than any stated margin, and it's otherwise too close to tell if one is within that margin. Signs are counted likewise. A percentage is null where the mean size is within the margin. Agreement between methods doesn't show that they're right.", "quantities": [{"quantity": "the level above the valence band, in eV", "methods_and_checks": ["DFT, in supercells of 120 to 224 sites, with the screened hybrid HSE06, r²SCAN with 1/ε∞ of exact exchange (DD-r²SCAN), the middle-range hybrid HISS and plain r²SCAN. Each has its own band edges and its own curves, along the line between the two charges' minima. A small v is a vacancy. HSE06's levels passed their lab check, missing 55 measured ones, mostly in Si, Ge and GaN, by 0.13 eV on average (10% of the gap), while HISS's and r²SCAN's failed it. HSE06's differences within a host missed by 0.14 eV, nearly their own mean size, its only three in oxides were about 0.4 eV too shallow, and no gate oxide or silicon nitride was checked."], "members": [{"member": "(+1/0)", "note": "Its own record has further notes.", "HSE06": 0.2, "HISS": 0.24, "r²SCAN": 0.12}, {"member": "(0/-1)", "note": "Its own record has further notes.", "HSE06": 0.64, "DD-r²SCAN": 0.65, "HISS": 0.8, "r²SCAN": 0.48}, {"member": "(-1/-2)", "note": "It's outside the gap in r²SCAN.", "HSE06": 1.09, "DD-r²SCAN": 1.09, "HISS": 1.28}]}, {"quantity": "the mean of the two charges' relaxation energies, in eV", "methods_and_checks": ["DFT, in supercells of 120 to 224 sites, with the screened hybrid HSE06, r²SCAN with 1/ε∞ of exact exchange (DD-r²SCAN), the middle-range hybrid HISS and plain r²SCAN. Each has its own band edges and its own curves, along the line between the two charges' minima. A small v is a vacancy. These missed their lab check: 20 in HSE06, mostly in GaN, were too large by 0.17 eV on average (53% of their mean), as an offset and not a factor, though changes within a host were good to 28%."], "members": [{"member": "(+1/0)", "note": "Its own record has further notes.", "HSE06": 0.07, "DD-r²SCAN": 0.06, "HISS": 0.1, "r²SCAN": 0.03}, {"member": "(0/-1)", "note": "Its own record has further notes.", "HSE06": 0.13, "DD-r²SCAN": 0.13, "HISS": 0.16, "r²SCAN": 0.1}, {"member": "(-1/-2)", "HSE06": 0.13, "DD-r²SCAN": 0.12, "r²SCAN": 0.09}]}, {"quantity": "the classical barrier to capturing an electron, in eV, where the level is in the gap and the curves give one under 2.5"}, {"quantity": "the classical barrier to capturing a hole, in eV, where the level is in the gap and the curves give one under 2.5"}]}